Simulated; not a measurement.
{"formula": "ZnSe2O5", "space_group": "C2/c", "property": "effective masses", "method": {"name": "r²SCAN without spin–orbit coupling or phonons, as the bare bands' conductivity masses, averaged over each edge's carriers at 300 K", "program": "The DFT code and BoltzTraP2 26.3.1", "known_error": "In our tests against HSE06 with spin–orbit coupling, r²SCAN's mean masses were 8% off for the electrons of 12 semiconductors and 13% off for the holes of nine, which were mostly too light."}, "notes": ["A carrier's mass is the harmonic mean over directions.", "The distance to the next band is the least at one k-point, among the states within 0.1 eV of the edge.", "Coordinates of k are in the reciprocal axes of the conventional cell.", "The remaining notes are on the crystal's structure and ground state.", "The gap in r²SCAN is typically 20 to 30% too narrow, by our tests."], "structure": {"cell": {"a": 7.96, "b": 10.628, "c": 5.749, "beta": 118.08}, "sites": [["Zn", "4e", 0, 0.0795, 0.25], ["Se", "8f", 0.1524, 0.3566, 0.1242], ["O", "4e", 0, 0.4227, 0.25], ["O", "8f", 0.1481, 0.0663, 0.6627], ["O", "8f", 0.1908, 0.2091, 0.2336]], "relaxed_in": "r²SCAN", "starting_structure": "a guess, made by putting other elements into another crystal's structure, and relaxing or resizing it with learned potentials"}, "values": {"electron_mass_mₑ": 1.6, "electron_masses_by_direction_mₑ": {"along b": 0.89, "along [10−1]": 1.6, "at 19° from [101]": 6.0}, "electron_density_of_states_mass_mₑ": 1.8, "effective_density_of_conduction_states_at_300_K_per_cm3": 5.9e+19, "conduction_bottom_at": "Γ", "distance_to_the_next_conduction_band_eV": 0.58, "hole_mass_mₑ": 2.3, "hole_masses_by_direction_mₑ": {"at 9° from [10−1]": 1.7, "at 11° from [101]": 2.3, "along b": 3.7}, "hole_density_of_states_mass_mₑ": 3.8, "effective_density_of_valence_states_at_300_K_per_cm3": 1.9e+20, "valence_top_at": "near k = (0.43, 0, 0.21)", "distance_to_the_next_valence_band_eV": 0.04}, "ground_state": {"method": "r²SCAN", "program": "dft", "energy_above_hull_meV_per_atom": 7, "magnetic_order": "none"}, "notes_on_the_results": {"notes": ["The remaining notes are on the crystal's structure and ground state.", "The crystal lies 7 meV per atom above another structure of this formula, one from the Materials Project in space group Pbcn."]}, "run_times": {"this_property": ["r²SCAN single point with band energies, 5 runs (16 atoms, 45 k-points): from 9 s (bands at 76 k-points) to 21 s (bands at 320 k-points) on 16 vCPUs (AMD EPYC), summing to 83 s.", "r²SCAN single point with band energies (16 atoms, 45 k-points, bands at 1 k-point): 10 s on 4 vCPUs (AMD EPYC).", "BoltzTraP2, band interpolation and Boltzmann transport (16 atoms, 4 bands, 587 irreducible k-points): 7 s on 4 vCPUs (AMD EPYC).", "Together these used 23 vCPU-minutes."]}}